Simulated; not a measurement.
{"formula": "Mn3FeAs4", "space_group": "P2/m", "property": "electric field gradients and quadrupole couplings", "method": {"name": "r²SCAN", "program": "dft", "known_error": "In our tests on 74 crystals, none a known magnet or with a U, 83 quadrupole couplings lay typically 10% from the measured ones, but small ones can be far off, and in four salts with nearly degenerate d orbitals Fe's Mössbauer splittings were mostly 1.6 to 3 times too large."}, "notes": ["The gradients are for atoms at rest. Vzz is the tensor's principal value of largest size. A coupling is the size of eQVzz/h, for the isotope's tabulated quadrupole moment Q (Stone, IAEA, INDC(NDS)-0833, 2021). A site's number counts its element's sites in the structure's order.", "The gradients are those of the magnetic state, whose order, uneven filling of the orbitals or slight distortion can give a site a gradient or an asymmetry that the structure's symmetry forbids. Where it makes a site's atoms differ, the largest is given. An NQR line leaves out the hyperfine field of that order, which would split it.", "The remaining notes are on the crystal's structure and ground state.", "r²SCAN puts the magnetic metals Cr, Fe and Co too low in energy beside many of their compounds, so one that has been made can seem unstable, most of all where that element is among its competing phases.", "r²SCAN can give a metal moments that are too large, or that the real one lacks, and can choose the wrong order.", "r²SCAN's large moments on Mn made several metals' volumes over 5% too large in our tests."], "caution": "Some of these results are doubtful; see the notes after them.", "values": {"sites": {"Mn1": {"Vzz_1e21_V_per_m2": -3.44, "asymmetry": 0.01, "isotope": "55Mn", "quadrupole_coupling_size_MHz": 27.5, "highest_NQR_line_MHz": 8.24}, "Mn2": {"Vzz_1e21_V_per_m2": -3.55, "asymmetry": 0.28, "isotope": "55Mn", "quadrupole_coupling_size_MHz": 28.3, "highest_NQR_line_MHz": 8.37}, "Mn3": {"Vzz_1e21_V_per_m2": -3.22, "asymmetry": 0.0, "isotope": "55Mn", "quadrupole_coupling_size_MHz": 25.7, "highest_NQR_line_MHz": 7.71}, "Fe": {"Vzz_1e21_V_per_m2": -6.05, "asymmetry": 0.83}, "As1": {"Vzz_1e21_V_per_m2": 2.82, "asymmetry": 0.2, "Vzz_axis": "at 55° to its shortest bond (to Fe)", "isotope": "75As", "quadrupole_coupling_size_MHz": 21.2, "highest_NQR_line_MHz": 10.7}, "As2": {"Vzz_1e21_V_per_m2": 2.14, "asymmetry": 0.34, "Vzz_axis": "at 39° to its shortest bond (to Fe)", "isotope": "75As", "quadrupole_coupling_size_MHz": 16.1, "highest_NQR_line_MHz": 8.21}}}, "structure": {"cell": {"a": 5.545, "b": 3.749, "c": 6.441, "beta": 90.14}, "sites": [["Mn", "1a", 0, 0, 0], ["Mn", "1d", 0.5, 0, 0], ["Mn", "1f", 0, 0.5, 0.5], ["Fe", "1h", 0.5, 0.5, 0.5], ["As", "2m", 0.257, 0, 0.338], ["As", "2n", 0.2538, 0.5, 0.8309]], "relaxed_in": "r²SCAN", "starting_structure": "a calculated one from the Alexandria database"}, "ground_state": {"method": "r²SCAN", "program": "dft", "energy_above_hull_meV_per_atom": 29, "magnetic_order": "ferromagnetic"}, "notes_on_the_results": {"notes": ["By Löwdin's projections, As1's p orbital along the axis of Vzz holds 1.29 electrons, and the two across it 1.32 each on average; As2's p orbital along the axis of Vzz holds 1.31 electrons, and the two across it 1.32 each on average. These counts move charge from anions to cations, so they compare only between sites with like neighbours, and to about 0.03 electron. In our tests an imbalance of under 0.2 electron followed the gradient poorly.", "At Mn1, Mn2, Mn3 and Fe, a coarser mesh of k-points may change the gradient by up to a quarter, or by 0.04 × 10²¹ V/m² where it is small.", "Where the asymmetry is near 1, Vzz's sign and axis say little.", "The remaining notes are on the crystal's structure and ground state.", "The crystal's relaxation began in space group Pm with 8 atoms in the primitive cell, and ended within 0.03 Å of the higher symmetry of space group P2/m."]}, "run_times": {"this_property": ["r²SCAN single point with electric field gradients, 2 runs (8 atoms, spin-polarised): 2.9 min (1,344 k-points) and 6.6 min (2,880 k-points) on 16 vCPUs (AMD EPYC).", "r²SCAN single point (8 atoms, 640 k-points, spin-polarised): 1.7 min on 16 vCPUs (AMD EPYC).", "Together these used 3.0 vCPU-hours."]}}